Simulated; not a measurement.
{"formula": "Y2MgInC", "space_group": "P4/mmm", "property": "orbital make-up of the electronic states", "method": {"name": "r²SCAN, with Löwdin's projections of the states", "program": "our DFT code", "known_error": "In our tests on 61 crystals, our DFT code and VASP agreed within 0.05 eV on a centre and 1 point on a share nine times in ten, but another choice of orbitals often changes a share by 10 to 60% of itself, and typically moves a centre by 0.1 eV, or by 0.3 for an early metal's d and 0.7 for a metal's p."}, "notes": ["Our DFT code projects the states on free atoms' orbitals, made orthogonal by Löwdin's method, and our own script averages over energy, so counts and shares are approximate.", "A shell's centre is the mean energy of the middle 80% of its filled states, over all its element's atoms, and its marks are the means around their 10% and 90% points. Its count includes its share of the bonds, so a formally empty shell has one too.", "Energies are from the Fermi level, and states are counted down to −17 eV. A shell may have gaps between its marks, so its centre is a mean and needn't be a level. Weight in a distant band can pull a mark far out, and the centre too.", "Densities of states are of both spins, and are converged to about 5%, except beside narrow peaks and in dips. Those at the Fermi level are averaged over about 0.1 eV, so beside a steep edge they take in its tail.", "The rest of the states lies in shells that aren't named, such as most elements' outer s, or in no orbital, as between the atoms. Most metals' empty p shells aren't projected on, so their neighbours' counts and shares take in part of that weight.", "The d shell of Y is wide enough to take in part of the neighbours' states, so its weight in the filled states and at the Fermi level can be too high.", "These states are calculated without spin–orbit coupling, which would split In 5p."], "values": {"filled_shells": {"Y 4d": {"electrons_per_atom": 2.0, "centre_eV": null, "lower_mark_eV": null, "upper_mark_eV": -0.3}, "In 5s": {"electrons_per_atom": 1.3, "centre_eV": -5.43, "lower_mark_eV": -6.0, "upper_mark_eV": -3.2}, "In 5p": {"electrons_per_atom": 2.7, "centre_eV": -1.27, "lower_mark_eV": -3.3, "upper_mark_eV": -0.2}, "C 2p": {"electrons_per_atom": 3.7, "centre_eV": -1.94, "lower_mark_eV": -3.5, "upper_mark_eV": -0.6}}, "states_at_the_fermi_level_per_eV_per_atom": 0.6, "mean_states_per_eV_per_atom_in_ranges_from_the_fermi_level": {"−1.5 to 0 eV": 0.78, "−0.3 to 0 eV": 0.65, "0 to 0.3 eV": 0.51, "0 to 1.5 eV": 0.27}, "shares_at_the_fermi_level_percent": {"Y 4d": 44, "In 5p": 34, "C 2p": 16, "In 5s": 1, "the rest": 5}, "states_at_the_fermi_level_per_eV_per_atom_of_its_element": {"Y 4d": 0.65, "In 5s": 0.026, "In 5p": 1.02, "C 2p": 0.48}}, "structure": {"cell": {"a": 4.952, "c": 4.425}, "sites": [["Y", "2e", 0, 0.5, 0.5], ["Mg", "1a", 0, 0, 0], ["In", "1c", 0.5, 0.5, 0], ["C", "1b", 0, 0, 0.5]], "relaxed_in": "r²SCAN", "starting_structure": "a calculated one from the Alexandria database"}, "ground_state": {"method": "r²SCAN", "program": "our DFT code", "energy_above_hull_meV_per_atom": 71, "magnetic_order": "none"}, "notes_on_the_results": {"notes": ["Part of Y 4d lies far down, among the s bands, which pull its lower mark down to −6.7 eV, and can pull its centre too, which comes out at −1.97 eV, so neither is given as a value.", "Within 1.5 eV of the Fermi level the density of states, per eV and atom and averaged over about 0.1 eV, is highest (1.25) at −1.10 eV. It stays above half of that from −1.43 to −0.88 eV. Within 1.5 eV of the Fermi level it is lowest (0.044) at +0.60 eV."]}, "run_times": {"this_property": ["Our DFT code, r²SCAN single point with density of states (5 atoms, 392 k-points, 2,535-point k-mesh for the density of states): 20 s on 4 vCPUs (AMD EPYC)."]}}